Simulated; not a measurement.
{"formula": "KNiPaO4", "space_group": "Imma", "property": "electric field gradients and quadrupole couplings", "method": {"name": "r²SCAN+U (U = 2.4 eV on Ni)", "program": "our DFT code", "known_error": "In our tests on 74 crystals, none a known magnet or with a U, 83 quadrupole couplings lay typically 10% from the measured ones, but small ones can be far off, and in four salts with nearly degenerate d orbitals Fe's Mössbauer splittings were mostly 1.6 to 3 times too large."}, "notes": ["The gradients are for atoms at rest. Vzz is the tensor's principal value of largest size. A coupling is the size of eQVzz/h, for the isotope's tabulated quadrupole moment Q (Stone, IAEA, INDC(NDS)-0833, 2021). A site's number counts its element's sites in the structure's order.", "Spin–orbit coupling is left out, which can move the gradients at and beside Pa. In our tests it moved some heavy elements' by next to nothing, and Bi's in Bi₂Se₃ by over half.", "The gradient at Ni is less sure than the known error says. In our repeats of gradients over 0.3 × 10²¹ V/m² that passed our other checks, our DFT code's and VASP's sizes differed by over a quarter at 17 of 48 sites of Ni and 12 of 44 of Ir, against 4% of all others.", "The gradients are those of the magnetic state, whose order, uneven filling of the orbitals or slight distortion can give a site a gradient or an asymmetry that the structure's symmetry forbids. Where it makes a site's atoms differ, the largest is given. An NQR line leaves out the hyperfine field of that order, which would split it.", "The remaining notes are on the crystal's structure and ground state.", "Few compounds of Pa have been made, so a missing competing phase is likelier than usual.", "In our tests on oxides of divalent Mn or Ni, the gap in r²SCAN with a U was mostly too narrow, by up to 1.8 eV.", "With spin–orbit coupling a gap in r²SCAN+U is usually too narrow, so it needn't be nearer the real one than the gap without.", "r²SCAN+U can choose the wrong magnetic order, or give one to a crystal that really has none."], "caution": "Some of these results are doubtful; see the notes after them.", "structure": {"cell": {"a": 7.134, "b": 7.295, "c": 8.149}, "sites": [["K", "4e", 0, 0.25, 0.6023], ["Ni", "4c", 0.25, 0.25, 0.25], ["Pa", "4a", 0, 0, 0], ["O", "8h", 0, 0.0621, 0.25], ["O", "8i", 0.1841, 0.25, 0.0007]], "relaxed_in": "r²SCAN+U (U = 2.4 eV on Ni)", "starting_structure": "a calculated one from the Alexandria database"}, "values": {"sites": {"K": {"Vzz_1e21_V_per_m2": -3.91, "asymmetry": 0.98, "isotope": "39K", "quadrupole_coupling_size_MHz": 5.7, "highest_NQR_line_MHz": 3.27}, "Ni": {"Vzz_1e21_V_per_m2": -5.75, "asymmetry": 0.18, "isotope": "61Ni", "quadrupole_coupling_size_MHz": 22.5, "highest_NQR_line_MHz": 11.3}, "Pa": {"Vzz_1e21_V_per_m2": null}, "O1": {"Vzz_1e21_V_per_m2": 4.98, "asymmetry": 0.61, "isotope": "17O", "quadrupole_coupling_size_MHz": 3.08, "highest_NQR_line_MHz": 0.87}, "O2": {"Vzz_1e21_V_per_m2": 3.84, "asymmetry": 0.89, "isotope": "17O", "quadrupole_coupling_size_MHz": 2.37, "highest_NQR_line_MHz": 0.64}}}, "ground_state": {"method": "r²SCAN+U", "program": "our DFT code", "energy_above_hull_meV_per_atom": 235, "magnetic_order": "antiferromagnetic"}, "notes_on_the_results": {"notes": ["In 10²¹ V/m², Vzz comes out as −106 (asymmetry 0.38) at Pa. That isn't given as a value, since the f shell may be partly filled, and this calculation can't be relied on for which of its orbitals are filled.", "Where the asymmetry is near 1, Vzz's sign and axis say little."]}, "run_times": {"this_property": ["Our DFT code, r²SCAN+U single point with electric field gradients (28 atoms, 96 k-points, spin-polarised): 1.7 min on 16 vCPUs (Intel Xeon)."]}}